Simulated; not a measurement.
{"property": "capture of carriers at a defect's level", "host": "monoclinic HfO₂", "formula": "HfO2", "space_group": "P2_1/c", "defect": "N on a site of O next to Zr on a site of Hf", "symbol": "N_O–Zr_Hf", "level": "(+3/+2)", "lies_on": "site 2 of O's 2 kinds (3 Hf at a mean 2.08 Å in the crystal)", "method": "Every value is calculated by DFT, and not measured, in our plane-wave PAW DFT code. Each is under its method's name: the screened hybrid HSE06; DD-r²SCAN, which is r²SCAN with a share of 1/ε∞ = 0.22 of unscreened exact exchange; the middle-range hybrid HISS; or plain r²SCAN, whose gap is too narrow. The cell has 144 sites, on r²SCAN's lattice, with one mean-value k-point and smooth cutoffs centred on 510 eV (HSE06 and HISS) and 540 eV (DD-r²SCAN and r²SCAN). Each charge's start came from a search of many sites, shapes and spins in r²SCAN and HSE06, on an earlier build. HSE06 relaxed those starts. To find two states that a downhill path joins, one charge's structure is then given the other charge and relaxed. Each method relaxed both states at those spins, and followed each along the line through the minima, with closed shells kept unpolarised. Lower electronic states were searched for at both minima's structures, and not at the other points. The points take a looser SCF tolerance than the default, which moved a test's energy by under 0.2 meV. Where the carrier leaves its orbital on the defect, the difference of the two curves is extended as a straight line. Levels have Kumagai and Oba's correction (Phys. Rev. B 89, 195205), and count from that method's own band edges. The ions beyond the cell are added, as a second vibration that a point charge displaces, to the relaxation energies, Huang–Rhys factors, light, barriers and cross-sections. Cross-sections follow Alkauskas, Yan and Van de Walle (Phys. Rev. B 90, 075202), on each method's anharmonic curves. All take HSE06's electron–phonon coupling with the bands within 26 meV of the edge, uncorrected for the cell's charge, and a point charge's Sommerfeld factor at HSE06's harmonic mean mass. That analysis is by our own code. There is no spin–orbit coupling, dispersion term, vibrational entropy or narrowing of the gap by vibrations.", "lab_check": {"result": "This kind missed most of the marks that were set before it was compared with measurements. Only its levels passed. The figures are HSE06's, mostly for Si, Ge and GaN, and no gate oxide or silicon nitride was checked.", "levels": "Passed in HSE06 and DD-r²SCAN, and missed in the other two. 55 of 57 were found, and missed by 0.13 eV on average (10% of the gap), and by up to 0.67. DD-r²SCAN's missed by 0.13, HISS's by 0.18 and r²SCAN's by 0.28. Differences within a host missed by 0.14 eV, which is 90% of their mean size, though those over 0.2 eV had the right sign in 93% of pairs. The only three in oxides (Ga₂O₃ and ZnO) were all about 0.4 eV too shallow (34 to 71% of their depth). HSE06's gaps of GaN and AlN are 8% too narrow, and the other hybrids' 5 to 16% too wide. Oxides' gaps may be further off.", "relaxation_energies": "Missed. 20 were too large by 0.17 eV on average (53% of the measured mean), as an offset and not a factor, and the other hybrids' were larger still. In GaN about 0.07 eV of that comes from how the measured ones are defined. Changes within a host were good to 28%, and those over 0.1 eV had the right sign in 96% of pairs. Ten phonon energies were 37% too low, largely as they leave out the ions beyond the cell.", "light": "Missed. All 16 energies were too low, by 0.45 eV on average (17%; DD-r²SCAN's missed by 12% and HISS's by 11%) and by up to 1.3 in ZnO, though changes over 0.2 eV within a host all had the right sign. Ten widths in GaN were within 11% on average, but their order was unreliable.", "cross_sections": "Missed badly. 30 of 44 got a value. The 16 that release under three times their relaxation energy were off by a median factor of 10, and by up to 10⁵. The other 14 were off by a median factor of about 6,000, and by up to 10¹⁰ or more, nearly all too low, as were all 7 at attractive centres.", "barriers": "Missed. The cross-sections' own had a value for only 11, which missed by 0.02 eV on average, or as much as their size. Of the 16 classical barriers on the curves, 8 were under 0.1 eV, and the rest were 0.12 to 2.3 eV. So a high barrier or a small cross-section here doesn't show that the real capture is slow."}, "known_error": "A random sample, of 69 levels of 25 defects, was repeated in HSE06 in a cell about twice as large, at one k-point. In gaps over 2 eV the levels moved by 0.3% of the gap on average, the relaxation energies by 1.5% of their mean and the barriers by 5% of theirs. In narrower gaps those were 1.3%, 7% and 27%, the last mostly in a few cases. Cross-sections typically moved under twofold, but at worst by over 10⁵ (in Ge). By the later, fuller set of those repeats, about one in nine distances between the minima, and one in seven Huang–Rhys factors, moved by 10% or more. Searching 26 crossings in all coordinates changed their barriers by about 20% of their mean, and lowered 5 by over 0.1 eV. In a small cell, VASP's HSE06 repeated 172 sums of the two relaxation energies to 0.3% of their mean in the wider gaps, and to 0.5% in the narrower. In one more it ended in another electronic state, and was 55% higher. A barrier that rests on an extended curve is rough. Searching 61 defects again, with three times the random moves, found a lower state at 7 of their 183 stable charges (4%).", "definitions": "Q is the mass-weighted distance along the straight line from the higher charge's minimum (x = 0) to the lower's (x = 1). A charge's relaxation energy is its energy at the other's structure above its own minimum. Its phonon energy is from the cell's curvature along Q about that minimum, and its Huang–Rhys factor counts the phonons in its relaxation. A barrier on the curves is the least classical energy at which the two states meet, with the carrier at its band's edge. Tunnelling or a crossing off the line can make a real activation energy far lower, and a repulsive centre's field adds to it. Marcus's is (released − λ)²/4λ, for the mean relaxation energy λ, where the two are within twofold. A capture is inverted if it releases more than the final charge's relaxation energy. Light's energies are vertical ones, between the level and that band's edge. They're given where they lie in the gap and both charges keep the carrier on the defect, and don't show that it glows. A width is at half height, for a Gaussian. It takes one vibration along the line for all those in the cell, and so is narrower than they would give wherever soft and stiff ones both take part. A cross-section is for direct capture by many phonons alone, into one final structure, and is the coefficient over √(3kT/m), with the density-of-states mass. It leaves out capture through excited or hydrogen-like states, other vibrations, Auger capture and light, so a real one can be far larger. The carrier is taken to be in its band, though many oxides trap holes by themselves. A host's atom between the sites, with an empty site beside it, has sometimes just swung aside by about 1 Å, with its bonds whole. A small v is a vacancy.", "notes_with_values_in_HSE06_unless_they_name_another_method": ["In this host HSE06 traps a hole with no defect, about 0.11 eV from its band's edge. So a defect binds one only by as much as its level is deeper than that.", "Some of these results are doubtful; see the notes after them."], "band_gap_eV": {"HSE06": 5.72, "DD-r²SCAN": 6.58, "HISS": 6.58, "r²SCAN": 4.59}, "level_above_valence_band_eV": {"HSE06": 1.42, "DD-r²SCAN": 1.66, "HISS": 1.86, "r²SCAN": 0.54}, "distance_between_the_minima_u½Å": {"HSE06": 5.27, "DD-r²SCAN": 5.35, "HISS": 5.5, "r²SCAN": 4.97}, "longest_move_of_an_atom_Å": {"HSE06": 0.8, "DD-r²SCAN": 0.81, "HISS": 0.85, "r²SCAN": 0.74}, "part_of_each_relaxation_energy_from_ions_beyond_the_cell_eV": 0.28, "states": [{"charge": 3, "net_spin_μB": 0, "structure_in_HSE06": "One O lies between the sites, with 1 N at 1.43 Å, 1 Zr at 2.21 Å, 1 Hf at 2.23 Å and 6 O at 2.36 to 2.87 Å. One N lies 0.92 Å from a 3-fold site of O, with 2 O at 1.43 to 1.46 Å, 2 Hf at 2.21 to 2.36 Å and 1 Zr at 2.69 Å. One Zr lies on a 7-fold site of Hf, with 6 O at 2.01 to 2.21 Å and 1 N at 2.69 Å. A 3-fold site of O is empty, 1.03 Å from the O, 2.44 Å from the N and 2.21 Å from the Zr.", "relaxation_energy_eV": {"HSE06": 1.91, "DD-r²SCAN": 1.99, "HISS": 2.29, "r²SCAN": 1.3}, "phonon_energy_meV": {"HSE06": 63, "DD-r²SCAN": 62, "HISS": 69, "r²SCAN": 55}, "Huang_Rhys_factor": {"HSE06": 29.0, "DD-r²SCAN": 31.0, "HISS": 33.0, "r²SCAN": 22.0}}, {"charge": 2, "net_spin_μB": 1, "structure_in_HSE06": "One N lies 0.68 Å from a 3-fold site of O, with 1 O at 1.37 Å, 2 Hf at 2.23 to 2.24 Å and 1 Zr at 2.40 Å. One Zr lies on a 7-fold site of Hf, with 6 O at 2.02 to 2.18 Å and 1 N at 2.40 Å. Those two atoms are 2.40 Å apart. Of the host's other atoms, these have drawn apart: Hf–O from 2.14 to 3.17 Å.", "relaxation_energy_eV": {"HSE06": 3.85, "DD-r²SCAN": 4.13, "HISS": 4.27, "r²SCAN": 3.66}, "phonon_energy_meV": {"HSE06": 32, "DD-r²SCAN": 33, "HISS": 33, "r²SCAN": 32}, "Huang_Rhys_factor": {"HSE06": 110.0, "DD-r²SCAN": 120.0, "HISS": 120.0, "r²SCAN": 110.0}}], "electron_capture": {"reaction": "N_O–Zr_Hf(+3) + e⁻ → N_O–Zr_Hf(+2)", "centre": "attractive", "energy_released_eV": {"HSE06": 4.3, "DD-r²SCAN": 4.92, "HISS": 4.72, "r²SCAN": 4.05}, "barrier_rests_on_an_extended_curve_in": "HSE06, DD-r²SCAN, HISS and r²SCAN", "barrier_on_the_curves_eV": {"HSE06": 0.0, "DD-r²SCAN": 0.03, "HISS": 0.0, "r²SCAN": 0.0}, "Marcus's_barrier_eV": {"HISS": 0.16}, "emitted_light_eV": {"HSE06": 0.45, "DD-r²SCAN": 0.79, "HISS": 0.45, "r²SCAN": 0.39}, "doubts_on_the_cross_section": "A value over 2.7e-14 cm² passes what s-wave scattering allows at 300 K, so it only shows that the capture is very fast.", "direct_multiphonon_cross_section_at_300_K_cm²": {"HSE06": 7.1e-13, "DD-r²SCAN": 3.5e-13, "HISS": 8.2e-13, "r²SCAN": 5.6e-13}, "its_range_among_the_hybrids_in_decades": 0.4, "in_HSE06": {"coupling_eV_per_u½Å": 0.022, "coupling_taken_at": "N_O–Zr_Hf(+2)", "Sommerfeld_factor_at_300_K": 31.0, "coefficient_at_300_K_cm³_per_s": 6.6e-06, "cross_section_cm²": {"150 K": 1.5e-12, "450 K": 4.3e-13}, "its_activation_energy_near_300_K_eV": -0.03}}, "hole_capture": {"reaction": "N_O–Zr_Hf(+2) + h⁺ → N_O–Zr_Hf(+3)", "centre": "repulsive", "energy_released_eV": {"HSE06": 1.42, "DD-r²SCAN": 1.66, "HISS": 1.86, "r²SCAN": 0.54}, "barrier_on_the_curves_eV": {"DD-r²SCAN": 0.05, "HISS": 0.08}, "Marcus's_barrier_eV": {"HISS": 0.15}, "absorbed_light_that_frees_the_carrier_eV": {"HSE06": 5.27, "DD-r²SCAN": 5.79, "HISS": 6.13, "r²SCAN": 4.19}, "doubts_on_the_cross_section": "In HSE06, DD-r²SCAN and HISS the curves cross close to the minimum at which the coupling was taken, where a coupling that is linear in the move vanishes, so the cross-section may be off tenfold or more, mostly by being too small. A point charge overstates the repulsion of so heavy or weakly screened a carrier.", "direct_multiphonon_cross_section_at_300_K_cm²": {"HSE06": 7.9e-21, "DD-r²SCAN": 2e-20, "HISS": 1.3e-20, "r²SCAN": 1.3e-23}, "its_range_among_the_hybrids_in_decades": 0.4, "in_HSE06": {"coupling_eV_per_u½Å": 0.11, "coupling_taken_at": "N_O–Zr_Hf(+2)", "Sommerfeld_factor_at_300_K": 6.9e-06, "coefficient_at_300_K_cm³_per_s": 5.2e-14, "cross_section_cm²": {"150 K": 5.7e-23, "450 K": 8.7e-20}, "its_activation_energy_near_300_K_eV": 0.17}}, "agreement_between_methods": {"the_level_lies": {"in the gap's lower half": "HSE06, DD-r²SCAN, HISS and r²SCAN"}, "the_lower_barrier_on_the_curves_is": {"the electron's": "HSE06, HISS and r²SCAN", "neither, within 0.05 eV or both too high": "DD-r²SCAN"}, "the_electron's_capture_is": {"inverted": "HSE06, DD-r²SCAN, HISS and r²SCAN"}, "the_hole's_capture_is": {"not inverted": "HSE06, DD-r²SCAN, HISS and r²SCAN"}, "range_of_λ_among_the_hybrids_as_percent_of_its_mean": 13}, "atoms_in_HSE06": {"orbital_that_takes_the_carrier": "By Löwdin's projections at x = 0.43 and one k-point, which can make like atoms differ, it has 44% on N1 (mostly p), 24% on O2 (mostly p), 8% on O1 (mostly p) and 7% on Zr1 (mostly d), and 1% on the half of the atoms that is furthest from the defect.", "bonds_and_near_distances_that_change_most_Å_from_+3_to_+2": ["O2–N1 1.457 → 2.569", "Hf6–O2 2.426 → 2.040", "Hf5–O2 2.479 → 2.133", "N1–Zr1 2.687 → 2.399", "O10–Hf6 2.099 → 2.248", "Hf4–N1 2.360 → 2.241"], "columns": "atom | place at x = 0, in Å from the defect's middle | move to x = 1, in Å | moments at x = 0 and 1, in μB | Bader charges likewise", "nearest_atoms": ["N1 | 0.35 -0.31 1.40 | -0.10 0.30 -0.17 | 0.00 0.57 | -0.30 -0.57", "Zr1 | -0.96 1.26 -0.35 | -0.02 0.04 -0.02 | 0.00 0.07 | 2.71 2.69", "O1 | 0.28 -0.54 -0.01 | 0.01 0.09 -0.05 | 0.00 0.16 | -0.92 -0.87", "O2 | 0.56 -1.58 2.09 | -0.17 -0.61 0.50 | 0.00 0.06 | -0.93 -1.33", "O3 | 0.84 2.09 0.01 | 0.00 0.08 -0.05 | 0.00 0.03 | -1.35 -1.35", "O4 | -1.54 2.59 -1.76 | -0.01 0.05 -0.01 | 0.00 0.01 | -1.38 -1.38", "O5 | -1.92 2.65 0.87 | -0.01 0.01 0.00 | 0.00 0.01 | -1.39 -1.39", "O6 | -2.37 0.04 0.71 | 0.00 -0.01 -0.02 | 0.00 0.02 | -1.40 -1.40", "O7 | -1.78 0.04 -1.92 | -0.01 0.03 -0.02 | 0.00 0.00 | -1.41 -1.41", "Hf1 | 2.16 -1.52 -0.70 | 0.01 0.00 0.01 | 0.00 0.01 | 2.78 2.77", "Hf2 | -1.51 -1.08 2.30 | 0.15 -0.05 0.00 | 0.00 0.01 | 2.71 2.75", "Hf3 | -0.47 -1.15 -3.07 | 0.00 0.01 0.01 | 0.00 0.00 | 2.75 2.75", "Hf4 | 1.74 1.54 1.87 | -0.01 0.02 -0.04 | 0.00 0.01 | 2.74 2.73", "O8 | 1.26 -2.03 -2.54 | -0.01 -0.01 0.01 | 0.00 0.00 | -1.37 -1.37", "Hf5 | 1.20 -1.38 4.47 | -0.02 -0.10 -0.04 | 0.00 0.00 | 2.78 2.78", "Hf6 | 1.67 -3.71 1.76 | -0.07 0.06 0.09 | 0.00 0.00 | 2.77 2.77", "O9 | -0.15 -4.57 1.66 | 0.04 -0.17 -0.11 | 0.00 0.00 | -1.36 -1.35", "O10 | 2.70 -5.18 0.66 | 0.01 -0.02 -0.02 | 0.00 0.00 | -1.39 -1.41"]}, "curves_in_HSE06": {"columns": "x | Q in u½Å | the cell's energy in eV above its own minimum, of N_O–Zr_Hf(+3) | of N_O–Zr_Hf(+2). Brackets mark a point that the curve leaves out, as one charge's electrons are changing their state there or before it, and a dash one that wasn't obtained.", "points": ["-0.32 | -1.71 | 2.677 | –", "-0.26 | -1.37 | 1.456 | –", "-0.19 | -0.99 | 0.620 | –", "-0.15 | -0.78 | 0.352 | (4.084)", "0.00 | 0.00 | 0.000 | (3.568)", "0.14 | 0.75 | 0.156 | 2.890", "0.29 | 1.50 | 0.444 | 1.967", "0.43 | 2.26 | 0.728 | 1.206", "0.57 | 3.01 | 0.974 | 0.660", "0.71 | 3.76 | 1.190 | 0.289", "0.86 | 4.51 | 1.399 | 0.072", "1.00 | 5.27 | 1.630 | 0.000", "1.20 | 6.32 | 2.011 | 0.137", "1.42 | 7.47 | 2.582 | 0.591", "1.65 | 8.69 | (3.418) | 1.329", "1.95 | 10.29 | – | 2.697"]}, "host_crystal": {"primitive_cell_Å": ["5.1136 0.0000 -0.0068", "0.0000 5.1816 0.0000", "-0.8647 0.0000 5.2237"], "supercell_matrix": [[-1, 2, -1], [1, 2, 1], [2, -1, -1]], "nearest_image_Å": 12.4, "means_over_directions_in_r²SCAN": {"optical_permittivity": 4.55, "static_permittivity": 17.6, "mean_longitudinal_optical_phonon_meV": 83}, "masses_of_one_band_and_valley_in_HSE06": {"electron": {"density_of_states": 1.6, "harmonic_mean": 1.3}, "hole": {"density_of_states": 3.1, "harmonic_mean": 2.7}}}, "notes_on_the_results": {"notes_with_values_in_HSE06_unless_they_name_another_method": ["N_O–Zr_Hf(+3) is never the lowest charge (a negative U), by at least 0.01 eV: +4 and +2 are equal at 1.19 eV from the valence band's edge.", "In r²SCAN the search's lowest N_O–Zr_Hf(+3) had a net spin of 2 μB, but that method's values here are at HSE06's spin.", "At the other charge's structure N_O–Zr_Hf(+3) has a lower electronic state than the one whose values are given: by 0.49 eV in HSE06 (net spin 2 μB), 0.71 eV in DD-r²SCAN (net spin 2 μB), 0.74 eV in HISS (net spin 2 μB) and 0.28 eV in r²SCAN (net spin 2 μB).", "This N_O–Zr_Hf(+2) lies 0.24 eV above the lowest that was found at that charge, and so is metastable. The level between the two charges' lowest states is at 1.18 eV from the valence band's edge.", "In HSE06, DD-r²SCAN, HISS and r²SCAN the carrier changes its orbital on the defect between the minima. The curves keep to one orbital, so barriers beyond that change are less sure.", "In HSE06, DD-r²SCAN, HISS and r²SCAN an atom moves by over 0.6 Å, so one straight vibration describes the change only roughly."]}, "run_times": ["HSE06 relaxation and search for lower electronic states in our DFT code, 4 runs (144 atoms): 33 to 73 s each on one H100.", "HSE06 in our DFT code: both charges' relaxations, the points of both curves, and the searches for lower electronic states (144 atoms): 379 s on one H100.", "HSE06 relaxation of the perfect supercell, and band edges in the primitive cell, in our DFT code (144 atoms): 19 s on one H200.", "HSE06 electron–phonon couplings with the band edges in our DFT code (144 atoms): 182 s on one H100.", "DD-r²SCAN in our DFT code: both charges' relaxations, the points of both curves, and the searches for lower electronic states (144 atoms): 434 s on one H100.", "DD-r²SCAN relaxation of the perfect supercell, and band edges in the primitive cell, in our DFT code (144 atoms): 17 s on one H200.", "HISS in our DFT code: both charges' relaxations, the points of both curves, and the searches for lower electronic states (144 atoms): 524 s on one H100.", "HISS relaxation of the perfect supercell, and band edges in the primitive cell, in our DFT code (144 atoms): 49 s on one H200.", "r²SCAN in our DFT code: both charges' relaxations, the points of both curves, and the searches for lower electronic states (144 atoms): 1,745 s on 32 vCPUs (AMD EPYC 9755).", "r²SCAN relaxation of the perfect supercell, and band edges in the primitive cell, in our DFT code (144 atoms): 20 s on 32 vCPUs (AMD EPYC)."]}